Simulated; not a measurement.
{"formula": "KCo2In9", "space_group": "P6/mmm", "property": "Bader charges", "method": {"name": "r²SCAN, with Bader's analysis of the density", "program": "our DFT code", "known_error": "In our tests on over 100 crystals, our DFT code's and VASP's mean charges of an element differed by 0.01 e in the median, and by about 0.3 e at most, in perchlorates, where our DFT code's match a calculation with all the electrons."}, "notes": ["Sites are numbered by element in the order of the structure's list, and are given only where an element's atoms differ by 0.05 e or more.", "A Bader charge is not an oxidation state: in a salt it's usually smaller, and in an alloy it also counts how the atoms share the space.", "Our own script averages the atoms' charges, and gives any maximum of the density on a bond between two like atoms of a non-metal or metalloid to those atoms.", "Electrons between the atoms, as in an electride, count as an atom's unless the density has a maximum there.", "The remaining notes are on the crystal's structure and ground state.", "r²SCAN puts the magnetic metals Cr, Fe and Co too low in energy beside many of their compounds, so one that has been made can seem unstable, most of all where that element is among its competing phases."], "caution": "The crystal's structure or ground state is in some doubt; see the notes after the results.", "values": {"mean_charges_e": {"K": 0.77, "Co": -0.54, "In": 0.03}, "charges_of_unlike_sites_e": {"In1": 0.12, "In2": -0.01}, "mean_basin_volumes_Å3": {"K": 22.9, "Co": 15.4, "In": 25.2}}, "structure": {"cell": {"a": 8.751, "c": 4.232}, "sites": [["K", "1a", 0, 0, 0], ["Co", "2c", "1/3", "2/3", 0], ["In", "3f", 0.5, 0, 0], ["In", "6m", 0.2097, 0.4194, 0.5]], "relaxed_in": "r²SCAN", "starting_structure": "a measured one from the Crystallography Open Database"}, "ground_state": {"method": "r²SCAN", "program": "our DFT code", "energy_above_hull_meV_per_atom": 1, "magnetic_order": "antiferromagnetic"}, "notes_on_the_results": {"notes": ["The remaining notes are on the crystal's structure and ground state.", "Only some starts reach its moments, and DFT often gives such a metal moments that the real one lacks, so this one's may not be real."]}, "run_times": {"this_property": ["Our DFT code, r²SCAN single point with Bader charges (24 atoms, 6×6×6 k-mesh, spin-polarised): 59 s on 16 vCPUs (AMD EPYC)."]}}